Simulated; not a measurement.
{"formula": "La4PdIn", "space_group": "C2/c", "property": "plasma frequency and Fermi velocity", "method": {"name": "r²SCAN", "program": "The DFT code and BoltzTraP2 26.3.1", "known_error": "In our tests on 28 metals, its plasma frequencies missed the measured ones by 13% in the median and were mostly too high, most of all in the magnets Fe and FeSn, at 1.7 and 2.6 times the measured."}, "notes": ["BoltzTraP2 interpolated the bands from 3371 irreducible k-points. The sums over the Fermi surface are at 300 K, without spin–orbit coupling. The plasma frequency is Drude's, unscreened. All electrons are taken to have one mean free path λ, which isn't calculated. Correlations that make electrons heavier are left out."], "caution": "The crystal's structure or ground state is in some doubt; see the notes after the results.", "structure": {"cell": {"a": 8.985, "b": 14.783, "c": 6.137, "beta": 113.65}, "sites": [["La", "8f", 0.1145, 0.1942, 0.0732], ["La", "8f", 0.2201, 0.4243, 0.3525], ["Pd", "4e", 0, 0.9973, 0.25], ["In", "4e", 0, 0.6154, 0.25]], "relaxed_in": "r²SCAN", "starting_structure": "a calculated one from the Alexandria database"}, "values": {"plasma_frequency_eV": 2.07, "rms_fermi_velocity_1e5_m_per_s": 2.44, "resistivity_times_mean_free_path_1e-16_ohm_m2": 30.7, "lowest_plasma_frequency_eV": 1.93, "highest_plasma_frequency_eV": 2.15, "resistivity_times_mean_free_path_along_best_axis_1e-16_ohm_m2": 28.2, "resistivity_times_mean_free_path_along_worst_axis_1e-16_ohm_m2": 35.4}, "ground_state": {"method": "r²SCAN", "program": "dft", "energy_above_hull_meV_per_atom": 61, "magnetic_order": "none"}, "notes_on_the_results": {"notes": ["The plasma frequency is 2.15 eV along b, 2.13 at 18° from c and 1.93 at 18° from the normal to the bc plane, with a root mean square of 2.07. On their own k-mesh, these sums have 0.86 states per eV and atom at the Fermi level.", "The resistivity times λ is 28.2 × 10⁻¹⁶ Ω m² at 18° from c, 29.5 along b and 35.4 at 18° from the normal to the bc plane, with a harmonic mean of 30.7.", "The remaining notes are on the crystal's structure and ground state.", "Another structure of this formula, one from Alexandria in space group F-43m, lies 45 meV per atom below the crystal."]}, "run_times": {"this_property": ["r²SCAN single point with band energies, 11 runs (12 atoms, 144 k-points): from 31 s (bands at 64 k-points) to 2.5 min (bands at 1,264 k-points) on 16 vCPUs (Intel Xeon), summing to 14 min.", "BoltzTraP2, band interpolation and Boltzmann transport, 4 runs (12 atoms, 9 bands): from 2 s (172 irreducible k-points) to 7 s (1,264 irreducible k-points) on 4 vCPUs (AMD EPYC), summing to 16 s.", "BoltzTraP2, band interpolation and Boltzmann transport (12 atoms, 9 bands, 3,371 irreducible k-points): 28 s on 32 vCPUs (Intel Xeon).", "Together these used 3.9 vCPU-hours."]}}